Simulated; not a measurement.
{"formula": "Ba3SrSi2O8", "space_group": "P-3m1", "property": "effective masses", "method": {"name": "r²SCAN without spin–orbit coupling or phonons, as the bare bands' conductivity masses, averaged over each edge's carriers at 300 K", "program": "The DFT code and BoltzTraP2 26.3.1", "known_error": "We have no test on bands as narrow as its holes', whose masses depend strongly on the functional, and whose real carriers often hop as small polarons, while in our tests the electrons' masses of 12 semiconductors were 8% off HSE06's."}, "notes": ["A carrier's mass is the harmonic mean over directions.", "The distance to the next band is the least at one k-point, among the states within 0.1 eV of the edge.", "The remaining notes are on the crystal's structure and ground state.", "The gap in r²SCAN is typically 20 to 30% too narrow, by our tests."], "structure": {"cell": {"a": 5.871, "c": 7.515}, "sites": [["Ba", "1a", 0, 0, 0], ["Ba", "2d", "1/3", "2/3", 0.3234], ["Sr", "1b", 0, 0, 0.5], ["Si", "2d", "1/3", "2/3", 0.7869], ["O", "2d", "1/3", "2/3", 1.0009], ["O", "6i", 0.1833, 0.8167, 0.7046]], "relaxed_in": "r²SCAN", "starting_structure": "a calculated one, made by putting other elements into a structure from the Materials Project or the Crystallography Open Database and relaxing it with the learned potential PET-OMat"}, "values": {"electron_mass_mₑ": 0.99, "electron_masses_by_direction_mₑ": {"in the ab plane": 0.94, "along c": 1.1}, "electron_density_of_states_mass_mₑ": 1.3, "effective_density_of_conduction_states_at_300_K_per_cm3": 3.8e+19, "conduction_bottom_at": "Γ", "distance_to_the_next_conduction_band_eV": 0.0, "hole_mass_mₑ": 4.4, "hole_masses_by_direction_mₑ": {"in the ab plane": 7.2, "along c": 2.5}, "hole_density_of_states_mass_mₑ": 8.9, "effective_density_of_valence_states_at_300_K_per_cm3": 6.7e+20, "valence_top_at": "Γ", "distance_to_the_next_valence_band_eV": 0.0}, "ground_state": {"method": "r²SCAN", "program": "dft", "energy_above_hull_meV_per_atom": 43, "magnetic_order": "none"}, "notes_on_the_results": {"notes": ["Two bands meet at the valence top."]}, "run_times": {"this_property": ["r²SCAN single point with band energies, 2 runs (14 atoms, 48 k-points): 13 s (bands at 38 k-points) and 14 s (bands at 32 k-points) on 4 vCPUs (AMD EPYC).", "r²SCAN single point with band energies, 4 runs (14 atoms, 48 k-points): from 12 s (bands at 212 k-points) to 19 s (bands at 320 k-points) on 16 vCPUs (AMD EPYC), summing to 55 s.", "BoltzTraP2, band interpolation and Boltzmann transport (14 atoms, 9 bands, 408 irreducible k-points): 18 s on 4 vCPUs (AMD EPYC).", "Together these used 18 vCPU-minutes."]}}